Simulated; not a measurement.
{"formula": "ZrVO4", "space_group": "C2/m", "property": "electric field gradients and quadrupole couplings", "method": {"name": "r²SCAN+U (U = 1 eV on V)", "program": "dft", "known_error": "In our tests on 74 crystals, none a known magnet or with a U, 83 quadrupole couplings lay typically 10% from the measured ones, but small ones can be far off, and in four salts with nearly degenerate d orbitals Fe's Mössbauer splittings were mostly 1.6 to 3 times too large."}, "notes": ["The gradients are for atoms at rest. Vzz is the tensor's principal value of largest size. A coupling is the size of eQVzz/h, for the isotope's tabulated quadrupole moment Q (Stone, IAEA, INDC(NDS)-0833, 2021). A site's number counts its element's sites in the structure's order.", "The gradients are those of the magnetic state, whose order, uneven filling of the orbitals or slight distortion can give a site a gradient or an asymmetry that the structure's symmetry forbids. Where it makes a site's atoms differ, the largest is given. An NQR line leaves out the hyperfine field of that order, which would split it.", "The remaining notes are on the crystal's structure and ground state.", "r²SCAN+U can choose the wrong magnetic order, or give one to a crystal that really has none.", "A U can give moments to a compound with one d electron that really has none, as it does the metal SrVO₃, and VO₂, whose ions really pair."], "caution": "The crystal's structure or ground state is in some doubt; see the notes after the results.", "values": {"sites": {"Zr": {"Vzz_1e21_V_per_m2": -4.72, "asymmetry": 0.43, "isotope": "91Zr", "quadrupole_coupling_size_MHz": 20.1, "highest_NQR_line_MHz": 5.83}, "V": {"Vzz_1e21_V_per_m2": 5.54, "asymmetry": 0.51, "Vzz_axis": "towards a neighbouring O", "isotope": "51V", "quadrupole_coupling_size_MHz": 6.97, "highest_NQR_line_MHz": 1.45}, "O1": {"Vzz_1e21_V_per_m2": 2.8, "asymmetry": 0.17, "isotope": "17O", "quadrupole_coupling_size_MHz": 1.73, "highest_NQR_line_MHz": 0.517}, "O2": {"Vzz_1e21_V_per_m2": -0.81, "asymmetry": 0.33, "isotope": "17O", "quadrupole_coupling_size_MHz": 0.503, "highest_NQR_line_MHz": 0.148}, "O3": {"Vzz_1e21_V_per_m2": 4.11, "asymmetry": 0.75, "isotope": "17O", "quadrupole_coupling_size_MHz": 2.54, "highest_NQR_line_MHz": 0.701}, "O4": {"Vzz_1e21_V_per_m2": 1.96, "asymmetry": 0.71, "isotope": "17O", "quadrupole_coupling_size_MHz": 1.21, "highest_NQR_line_MHz": 0.336}}}, "structure": {"cell": {"a": 12.787, "b": 3.865, "c": 6.688, "beta": 107.46}, "sites": [["Zr", "4i", 0.1047, 0, 0.2123], ["V", "4i", 0.1951, 0, 0.7961], ["O", "4i", 0.0608, 0, 0.8799], ["O", "4i", 0.1284, 0, 0.5388], ["O", "4i", 0.2654, 0, 0.1387], ["O", "4i", 0.3448, 0, 0.7664]], "relaxed_in": "r²SCAN+U (U = 1 eV on V)", "starting_structure": "a calculated one from the Alexandria database"}, "ground_state": {"method": "r²SCAN+U", "program": "dft", "energy_above_hull_meV_per_atom": 53, "magnetic_order": "antiferromagnetic", "kind_of_order_is_decided_in_this_method": false}, "notes_on_the_results": {"notes": ["By Löwdin's projections, V's d orbitals hold 3.16 electrons, and dxy + dx²−y² − (dxz + dyz)/2 − dz² is +0.49, with z along the axis of Vzz. These counts move charge from anions to cations, so they compare only between sites with like neighbours, and to about 0.03 electron. A positive imbalance makes Vzz more positive, but uneven p orbitals, which aren't counted, often outweigh it.", "The remaining notes are on the crystal's structure and ground state.", "Another structure of this formula, one from Alexandria in space group P2/c, lies 51 meV per atom below the crystal.", "The magnetic order is undecided, since the lowest states are too close to rank with confidence.", "The gap depends on the order: in r²SCAN+U and on the same k-points, another state, with a net moment of 1.0 μB per formula unit, has a gap that is 0.08 eV narrower.", "The electrons with a U may settle in several states, and this is the lowest that a search found in this cell."]}, "run_times": {"this_property": ["r²SCAN+U single point with electric field gradients (24 atoms, 120 k-points, spin-polarised): 18 s on 16 vCPUs (AMD EPYC).", "r²SCAN+U single point (24 atoms, 120 k-points, spin-polarised): 27 s on 16 vCPUs (AMD EPYC).", "Together these used 12 vCPU-minutes."]}}